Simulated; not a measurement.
{"material": "NbRhSi", "space_group": "Pnma (62)", "method": "Plane-wave PAW DFT in our DFT code, on a perfect, fully ordered crystal, which may really be disordered, or stable only at another pressure or temperature. The main method, r²SCAN, relaxed it at 0 K within its space group, and searched its primitive cell for a lower electronic or magnetic state. Its Fermi surface is in r²SCAN, PBEsol, LAK (the meta-GGA of Lebeda, Aschebrock and Kümmel), HSE06 and r²SCAN with spin–orbit coupling, all from that structure and any moments, with no further search. Spin–orbit coupling is left out unless it's named. The interpolated bands were cut into sheets at a row of energies, for a thermal mean at 295 K, and Chambers's formula was summed over the electrons' semiclassical orbits on them, without magnetic breakdown. Except in any section on phonons, the scattering isn't calculated. Every state is assumed to have either the same mean free path λ or the same relaxation time, whose size then cancels from the weak-field Hall coefficient.", "definitions": "The Hall tensor R is that of E = (R B) × J, and is negative for electrons. Its mean is a third of its trace. The Hall density is 1/|eR|, from that mean, and counts the carriers only for a single round pocket. ρλ is the resistivity times an equal path, and its mean is that of the mean conductivity. The Hall mobility is the size of the mean R over the mean resistivity, so in an anisotropic metal it mixes directions. It's left out where the anisotropy is extreme, or puts it above the mobility for every choice of axes. The ballistic conductance is per area of the named plane. x lies along a, y in the plane of a and b, and z at right angles to both.", "tests": "Our tests, as shares of a Hall tensor's largest component (or of 0.5e-10 m³/C, if that is more), for assumed scattering: in the main method, finer meshes and sheets moved about 4,000 metals' tensors at 0 K by a median 0.3%, about one in 100 by over 10%, and the worst by 56%. Our own sum over the triangles stands in for the orbits where the usual sheets failed, where ρλ differs over tenfold between directions, or where the tensors at 0 and 295 K lie very far apart. In PBEsol, VASP with BoltzTraP2 repeated 131 cells of up to 8 atoms within a median 2.5% for equal paths and 5% for equal times, though a tenth were over about 20% off, and the worst 73%. The finer settings moved the mean transverse magnetoresistance at 100 T nm by a median 0.3% of itself and up to 20%, where it's over 0.001%. HSE06's k-mesh is twice as coarse as the others', and neither it nor the phonons' meshes were tested.", "lab_check": "Our Hall coefficients missed their lab check, which was fixed beforehand for equal paths. In 15 nonmagnetic compounds at room temperature, two of them silicides and none an aluminide, the main method's differed from the measured ones by a median 59%, with one sign wrong, and 5 of 14 elements' signs were wrong too. For equal times the compounds' differed by 57%, with no sign wrong. With the phonons' own scattering they differed by 39%, with no sign wrong, in the 14 that gave a value. Most of the measurements are of films or were read off figures, and three doubtful ones were left out. Other studies of three of our worst misses, which we looked for only afterwards, differ from those used by up to tenfold and lie nearer to ours, so these figures may overstate our errors up to twofold.", "series": ["Crystals in Pnma with 4 Rh, 4 Si and 4 X in the primitive cell: Hall coefficients", "Crystals in Pnma with 4 Nb, 4 Si and 4 X in the primitive cell: Hall coefficients", "Crystals in Pnma with 4 Nb, 4 Rh and 4 X in the primitive cell: Hall coefficients"], "doubts": ["Some of these results are doubtful; see the notes after them."], "with_the_phonons'_scattering": "Its phonons weren't calculated, so its stability is unchecked too.", "Hall_coefficient_at_295_K_for_assumed_scattering_1e-10_m3_C": {"r²SCAN": {"equal_mean_free_paths": {"field along a": 7.14, "field along b": 8.65, "field along c": -5.36, "mean": 3.48}, "equal_relaxation_times": {"field along a": -2.57, "field along b": 0.022, "field along c": -19.0, "mean": -7.17}}, "PBEsol": {"equal_mean_free_paths": {"field along a": 6.31, "field along b": 10.6, "field along c": -4.68, "mean": 4.06}, "equal_relaxation_times": {"field along a": -1.88, "field along b": 2.39, "field along c": -17.7, "mean": -5.73}}, "LAK": {"equal_mean_free_paths": {"field along a": 6.33, "field along b": 7.55, "field along c": -5.99, "mean": 2.63}, "equal_relaxation_times": {"field along a": -4.06, "field along b": -1.15, "field along c": -19.8, "mean": -8.35}}, "HSE06": {"equal_mean_free_paths": {"field along a": 5.27, "field along b": 9.66, "field along c": -6.61, "mean": 2.77}, "equal_relaxation_times": {"field along a": -7.81, "field along b": -2.44, "field along c": -24.4, "mean": -11.6}}, "r²SCAN with spin–orbit coupling": {"equal_mean_free_paths": {"field along a": 7.19, "field along b": 9.59, "field along c": -6.57, "mean": 3.4}, "equal_relaxation_times": {"field along a": -4.07, "field along b": -0.021, "field along c": -21.7, "mean": -8.59}}}, "its_mean_for_equal_paths": {"sign": "All 5 methods with a value have it positive, though they share that assumption.", "range_across_methods_1e-10_m3_C": 1.43, "as_percent_of_their_mean_size": 44.0, "equal_times_give_the_opposite_sign_in": ["r²SCAN", "PBEsol", "LAK", "HSE06", "r²SCAN with spin–orbit coupling"]}, "by_band_in_r²SCAN_for_equal_paths": {"about": "The bands near the Fermi level, upwards in energy, but for those with next to no part. Two that a screw axis sticks together on a face of the zone count as one.", "bands": [{"percent_of_the_conductivity": 52.4, "part_of_the_mean_Hall_coefficient_1e-10_m3_C": 24.5}, {"percent_of_the_conductivity": 47.6, "part_of_the_mean_Hall_coefficient_1e-10_m3_C": -21.0}]}, "magnetoresistance": {"about": "The rise of the resistivity in a field, in % and to no finer than 0.001, for equal paths. It depends only on the field times the path. A mean is over fields and currents along x, y and z. These values have no lab check.", "transverse_mean": {"r²SCAN": {"100 T nm": 2.7, "1000 T nm": 94.0}, "PBEsol": {"100 T nm": 2.6, "1000 T nm": 87.0}, "LAK": {"100 T nm": 2.8, "1000 T nm": 96.0}, "HSE06": {"100 T nm": 2.7, "1000 T nm": 92.0}, "r²SCAN with spin–orbit coupling": {"100 T nm": 2.7, "1000 T nm": 99.0}}, "longitudinal_mean": {"r²SCAN": {"100 T nm": 1.3, "1000 T nm": 27.0}, "PBEsol": {"100 T nm": 1.1, "1000 T nm": 23.0}, "LAK": {"100 T nm": 1.4, "1000 T nm": 29.0}, "HSE06": {"100 T nm": 1.2, "1000 T nm": 29.0}, "r²SCAN with spin–orbit coupling": {"100 T nm": 1.1, "1000 T nm": 24.0}}, "in_r²SCAN_at_100_T_nm": {"field along x": {"current along x": 1.7, "current along y": 2.5, "current along z": 3.8}, "field along y": {"current along x": 2.0, "current along y": 0.62, "current along z": 2.1}, "field along z": {"current along x": 3.2, "current along y": 2.7, "current along z": 1.5}}}, "Fermi_surface": {"r²SCAN": {"rho_lambda_1e-16_ohm_m2": {"along a": 57.4, "along b": 41.7, "along c": 54.8, "mean": 50.3}, "mean_speed_1e5_m_s": 3.17, "ballistic_conductance_1e15_S_m2": {"(001)": 0.14, "(100)": 0.143, "(010)": 0.168, "(110)": 0.159, "(101)": 0.138, "(011)": 0.165, "(111)": 0.157}}, "PBEsol": {"rho_lambda_1e-16_ohm_m2": {"along a": 55.9, "along b": 37.7, "along c": 52.7, "mean": 47.3}, "mean_speed_1e5_m_s": 2.99, "ballistic_conductance_1e15_S_m2": {"(001)": 0.145, "(100)": 0.148, "(010)": 0.182, "(110)": 0.171, "(101)": 0.145, "(011)": 0.179, "(111)": 0.17}}, "LAK": {"rho_lambda_1e-16_ohm_m2": {"along a": 58.4, "along b": 43.5, "along c": 55.7, "mean": 51.7}, "mean_speed_1e5_m_s": 3.22, "ballistic_conductance_1e15_S_m2": {"(001)": 0.138, "(100)": 0.14, "(010)": 0.162, "(110)": 0.153, "(101)": 0.135, "(011)": 0.16, "(111)": 0.152}}, "HSE06": {"rho_lambda_1e-16_ohm_m2": {"along a": 65.1, "along b": 44.4, "along c": 58.1, "mean": 54.5}, "mean_speed_1e5_m_s": 3.78, "ballistic_conductance_1e15_S_m2": {"(001)": 0.13, "(100)": 0.127, "(010)": 0.157, "(110)": 0.147, "(101)": 0.127, "(011)": 0.154, "(111)": 0.146}}, "r²SCAN with spin–orbit coupling": {"rho_lambda_1e-16_ohm_m2": {"along a": 58.1, "along b": 42.8, "along c": 57.8, "mean": 51.9}, "mean_speed_1e5_m_s": 3.06, "ballistic_conductance_1e15_S_m2": {"(001)": 0.133, "(100)": 0.139, "(010)": 0.163, "(110)": 0.154, "(101)": 0.135, "(011)": 0.16, "(111)": 0.153}}}, "at_0_K": {"Hall_coefficient_1e-10_m3_C": {"r²SCAN": {"equal_mean_free_paths": {"field along a": 6.88, "field along b": 8.01, "field along c": -7.42, "mean": 2.49}, "equal_relaxation_times": {"field along a": -1.08, "field along b": -0.435, "field along c": -22.2, "mean": -7.91}}, "PBEsol": {"equal_mean_free_paths": {"field along a": 5.74, "field along b": 9.86, "field along c": -4.88, "mean": 3.58}, "equal_relaxation_times": {"field along a": -1.02, "field along b": 2.08, "field along c": -19.0, "mean": -5.98}}, "LAK": {"equal_mean_free_paths": {"field along a": 6.19, "field along b": 6.97, "field along c": -12.3, "mean": 0.286}, "equal_relaxation_times": {"field along a": -2.19, "field along b": -1.74, "field along c": -27.1, "mean": -10.3}}, "HSE06": {"equal_mean_free_paths": {"field along a": 5.54, "field along b": 9.33, "field along c": -13.4, "mean": 0.489}, "equal_relaxation_times": {"field along a": -6.93, "field along b": -2.95, "field along c": -32.1, "mean": -14.0}}, "r²SCAN with spin–orbit coupling": {"equal_mean_free_paths": {"field along a": 7.02, "field along b": 9.06, "field along c": -8.06, "mean": 2.68}, "equal_relaxation_times": {"field along a": -2.23, "field along b": -0.416, "field along c": -24.0, "mean": -8.88}}}, "largest_change_of_a_component_with_finer_meshes_and_sheets_in_r²SCAN": {"equal_mean_free_paths": {"1e-10_m3_C": 0.023, "percent_of_the_largest_component": 0.3}, "equal_relaxation_times": {"1e-10_m3_C": 0.029, "percent_of_the_largest_component": 0.1}}}, "copper_calculated_likewise": {"Hall_coefficient_at_295_K_1e-10_m3_C": {"with_the_phonons'_scattering": {"r²SCAN": -0.399, "PBEsol": -0.389, "RPBE": -0.477}, "equal_mean_free_paths": {"r²SCAN": -0.357, "PBEsol": -0.358, "LAK": -0.35, "HSE06": -0.375}, "equal_relaxation_times": {"r²SCAN": -0.452, "PBEsol": -0.453, "LAK": -0.444, "HSE06": -0.472}}, "transverse_magnetoresistance_at_100_T_nm_percent": {"r²SCAN": 0.027, "PBEsol": 0.027, "LAK": 0.027, "HSE06": 0.028}}, "structure_in_r²SCAN": {"conventional_cell": {"lengths_A": [6.4119, 3.7477, 7.3064], "angles_deg": [90.0, 90.0, 90.0]}, "primitive_vectors_A": [[6.4119, 0.0, 0.0], [0.0, 3.7477, 0.0], [0.0, 0.0, 7.3064]], "fractional_sites": [["Nb", 0.025, 0.25, 0.1737], ["Nb", 0.475, 0.75, 0.6737], ["Nb", 0.975, 0.75, 0.8263], ["Nb", 0.525, 0.25, 0.3263], ["Rh", 0.1445, 0.25, 0.5631], ["Rh", 0.3555, 0.75, 0.0631], ["Rh", 0.8555, 0.75, 0.4369], ["Rh", 0.6445, 0.25, 0.9369], ["Si", 0.2692, 0.25, 0.876], ["Si", 0.2308, 0.75, 0.376], ["Si", 0.7308, 0.75, 0.124], ["Si", 0.7692, 0.25, 0.624]]}, "notes_on_the_results": {"doubts": ["The mean Hall coefficient's sign depends on the scattering: r²SCAN's for equal paths is the opposite of that for equal times, and so may be wrong.", "In r²SCAN its bands' parts of the mean Hall coefficient for equal paths nearly cancel, so unequal scattering could change even its sign."]}, "run_times": ["r²SCAN relaxation of the crystal, with a search for lower electronic states, in our DFT code (12 atoms): 558 s on 32 vCPUs (Intel Xeon).", "r²SCAN Fermi sheets at 295 K, with their orbits in a magnetic field, in our DFT code (12 atoms): 264 s on 16 vCPUs (AMD EPYC 9755).", "r²SCAN Fermi sheets at 0 K, with their orbits in a magnetic field, in our DFT code, 2 runs (12 atoms): 33 to 224 s each on 16 vCPUs (AMD EPYC 9755, Intel Xeon).", "PBEsol Fermi sheets at 295 K, with their orbits in a magnetic field, in our DFT code (12 atoms): 128 s on 16 vCPUs (Intel Xeon).", "PBEsol Fermi sheets at 0 K, with their orbits in a magnetic field, in our DFT code (12 atoms): 37 s on 16 vCPUs (Intel Xeon).", "LAK Fermi sheets at 295 K, with their orbits in a magnetic field, in our DFT code (12 atoms): 144 s on 16 vCPUs (AMD EPYC 9755).", "LAK Fermi sheets at 0 K, with their orbits in a magnetic field, in our DFT code (12 atoms): 46 s on 16 vCPUs (AMD EPYC 9755).", "HSE06 Fermi sheets at 295 K, with their orbits in a magnetic field, in our DFT code (12 atoms): 331 s on 16 vCPUs (AMD EPYC 9755).", "HSE06 Fermi sheets at 0 K, with their orbits in a magnetic field, in our DFT code (12 atoms): 205 s on 16 vCPUs (AMD EPYC 9755).", "r²SCAN with spin–orbit coupling Fermi sheets at 295 K, with their orbits in a magnetic field, in our DFT code (12 atoms): 510 s on 16 vCPUs (Intel Xeon).", "r²SCAN with spin–orbit coupling Fermi sheets at 0 K, with their orbits in a magnetic field, in our DFT code (12 atoms): 174 s on 16 vCPUs (AMD EPYC 9755)."]}